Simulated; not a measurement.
{"formula": "CaInSn", "space_group": "P2_1/c", "property": "optical response and colour of a metal", "method": {"name": "r²SCAN", "program": "dft", "known_error": "In our tests on 21 metals, its reflectance near 633 nm missed the measured one by 4 percentage points in the median, but by 19 to 28 in copper, TiN and AuAl₂, and in an earlier test by 38 in VN."}, "notes": ["The spectrum is that of independent particles, without local fields or spin–orbit coupling. The free electrons' damping isn't calculated, but taken as 0.1 eV. The transitions between bands are smeared by 0.1 eV, and their lifetimes, which would smooth peaks and dips, are left out.", "A reflectance is a flat surface's at normal incidence, and the colour is that of its mirror reflection in daylight. They and ε are means over polarisations. The film is free-standing and has that mean ε, and the sunlight is AM1.5G. The sphere is far smaller than the wavelength, and a value for a range is a mean over photon energy.", "The lowest plasmon is taken as the first energy at which ε₁ rises through zero with an ε₂ under 2, or under 5 if that zero is sharp. The strongest peak of energy loss can lie far higher. Over 8 eV ε₁ often grazes zero, so the plasmon can be many eV wide, and another zero could have counted. Its energy hasn't been tested against measurement."], "caution": "The crystal's structure or ground state is in some doubt; see the notes after the results.", "values": {"unscreened_plasma_energy_of_free_electrons_eV": 1.77, "least_unscreened_plasma_energy_over_polarisations_eV": 1.14, "polarisation_of_plasmon_and_onset": "in the direction in which the crystal conducts best", "lowest_plasmon_eV": 11.99, "interband_onset_eV": null, "reflectance_percent": {"450 nm": 63, "550 nm": 62, "633 nm": 59, "650 nm": 58}, "permittivity_at_633_nm": {"ε1": 8.8, "ε2": 33}, "interband_ε2": {"0.5 eV": 13, "0.75 eV": 16, "1 eV": 22, "1.25 eV": 26, "1.5 eV": 32, "2 eV": 33, "3 eV": 16, "5 eV": 4.3}, "colour_CIELAB": {"L*": 83, "a*": -2, "b*": -2, "C*": 2}, "sunlight_absorbed_by_an_opaque_piece_percent": 42, "daylight_through_a_10_nm_film_percent": 13, "width_of_hyperbolic_range_eV": 0.0, "absorption_of_a_small_sphere_in_water_um2_per_um3": {"400 to 700 nm": 10, "700 to 1350 nm": 2.6}, "mean_interband_ε2_from_800_to_2500_nm": 22}, "structure": {"cell": {"a": 6.265, "b": 7.865, "c": 7.902, "beta": 116.23}, "sites": [["Ca", "4e", 0.2379, 0.2033, 0.3812], ["In", "4e", 0.2277, 0.5874, 0.5451], ["Sn", "4e", 0.3095, 0.5736, 0.2037]], "relaxed_in": "r²SCAN", "starting_structure": "a calculated one from the Alexandria database"}, "ground_state": {"method": "r²SCAN", "program": "dft", "energy_above_hull_meV_per_atom": 76, "magnetic_order": "none"}, "notes_on_the_results": {"notes": ["The free electrons' plasma energy is 1.77 eV (2.1 nearly perpendicular to the bc plane, 1.9 along b and 1.1 at 4° from c). The plasmon is given for light polarised in the direction in which the crystal conducts best. That polarisation's ε₁ first rises through zero at 0.36 eV, but with an ε₂ of 37 that is too damped to count as a plasmon. The lowest zero that is sharp, or has little loss, is the plasmon at 11.99 eV.", "Up to 8 eV, the mean ε₂ of the transitions between bands has a local peak of 33 at 2.0 eV. For light polarised in the direction in which the crystal conducts best, the ε₂ of the transitions between bands is already over 1 at 0.3 eV, the lowest energy that is looked at, so no onset is given. A clear window, in which it stays under 1 just above the plasmon, is looked for only where the plasmon lies under 5 eV.", "At 633 nm, by axis, ε is −0.86 + 33i nearly perpendicular to the bc plane, 11 + 34i along b and 16 + 31i at 3° from c. Depending on the polarisation, the reflectance runs from 56 to 61%, a contrast of 5 points.", "The absorption of a small sphere of it in water has no strong, clear peak between 0.5 and 5 eV, but rises to 124 μm² per μm³ by 5 eV. The sphere's plasmon needs ε₁ near −3.5 and a small ε₂.", "From 1.91 eV to 2.43 eV, ε₁ is negative for one polarisation and positive for another, and that is the widest of several such stretches. But to count as hyperbolic it has to be larger in size than ε₂ in both, and no such range is 0.05 eV wide. Within that stretch it comes nearest at 2.20 eV, where ε is −8.5 + 30i at 40° from a and 9.5 + 34i at 14° from c.", "The remaining notes are on the crystal's structure and ground state.", "The crystal's relaxation moved far from the starting structure.", "Another structure of this formula, one built by analogy with a form of CaGaSn, in space group P6_3/mmc, lies 59 meV per atom below the crystal."]}, "run_times": {"this_property": ["r²SCAN single point with independent-particle optics (12 atoms, 180 k-points, 90-point k-mesh for the optics, 191 bands, k·p interpolation between the k-points): 31 s on 16 vCPUs (AMD EPYC)."]}}